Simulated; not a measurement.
{"formula": "Ba3LaB24", "space_group": "P4/mmm", "property": "surface energy and work function", "of": {"face": "(0 0 1)", "terminations": ["Ba, with B at 0.85 Å, 4 B at 2.11 Å, B at 3.37 Å, Ba at 4.24 Å, B at 5.12 Å, 4 B at 6.38 Å, B at 7.63 Å and Ba at 8.49 Å beneath it as cut", "B, with 4 B at 1.27 Å, B at 2.50 Å and La at 3.34 Å beneath it as cut"]}, "method": {"name": "r²SCAN on a slab", "program": "dft", "known_error": "In our r²SCAN tests, work functions were 0.2 eV too low on average and up to 0.7 (37 faces of 16 crystals), and five elements' mean surface energies within 21% of measurement; compounds' are untested."}, "notes": ["The surface stress is rough: in our test on one face of a metal, it went from 0.8 to 1.9 N/m with the mesh and the thickness.", "The cut breaks 67.0 Ba–B (3.12 to 3.14 Å) and 5.6 B–B (1.75 Å) bonds per nm², for the two new faces together.", "The slab's two sides differ, so its energy and stress are their means, and any pair of numbers is in the order of the terminations.", "The slab is bare and stoichiometric. A learned potential (PET-OMat) chose its cut and starting positions, from which r²SCAN relaxed it, with its middle held. A reconstruction may have been missed, and no other thickness was tried."], "structure": {"cell": {"a": 4.233, "c": 16.953}, "sites": [["Ba", "1a", 0, 0, 0], ["Ba", "2g", 0, 0, 0.2503], ["La", "1b", 0, 0, 0.5], ["B", "2h", 0.5, 0.5, 0.0518], ["B", "2h", 0.5, 0.5, 0.1999], ["B", "2h", 0.5, 0.5, 0.3031], ["B", "2h", 0.5, 0.5, 0.4508], ["B", "8t", 0.2047, 0.5, 0.1259], ["B", "8t", 0.2031, 0.5, 0.3777]], "relaxed_in": "r²SCAN", "starting_structure": "a guess, made by putting other elements into another crystal's structure, and relaxing or resizing it with learned potentials", "slab": {"atoms": 28, "thickness_A": 17.0, "surface_cell": {"a": 4.23, "b": 4.23, "gamma": 90.0}}}, "values": {"mean_surface_energy_J_per_m2": 2.31, "work_function_eV": [2.07, 3.22], "mean_tensile_surface_stress_averaged_over_directions_N_per_m": -0.8, "outer_atoms_move_out_from_slab_middle_A": [{"Ba": 0.01}, {"B": -0.34}]}, "ground_state": {"method": "r²SCAN", "program": "dft", "energy_above_hull_meV_per_atom": 0, "magnetic_order": "none"}, "notes_on_the_results": {"notes": ["Another cut of this face gives 2.48 J/m², as the mean of its two sides.", "Another cut of this face gives 2.52 J/m²."]}, "run_times": {"this_property": ["The learned potential PET-OMat, first guess at the structure, which DFT may not use (28 atoms): 14 s on 4 vCPUs (AMD EPYC).", "The learned potential PET-OMat, screening and relaxations of candidate slabs, 4 runs: from 1.8 min (at most 112 atoms, 1 face) to 5.2 min (at most 112 atoms, 10 faces) on 16 vCPUs (AMD EPYC), summing to 13 min.", "r²SCAN relaxation in a fixed cell, 5 runs (cell with vacuum): from 13 s (28 atoms, 81 k-points, 8 steps) to 2.2 min (140 atoms, 14 k-points, 9 steps) on 16 vCPUs, summing to 4.1 min.", "r²SCAN single point, 9 runs: from 9 s (28 atoms, 169 k-points, cell with vacuum) to 81 s (140 atoms, 30 k-points, cell with vacuum) on 16 vCPUs, summing to 6.4 min.", "Together these used 6.4 vCPU-hours.", "These runs were for 5 cuts of its faces together."]}}